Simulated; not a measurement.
{"formula": "Zn(NO3)2·2H2O", "space_group": "P2_1/c", "property": "Seebeck coefficient against doping and temperature", "of": {"carriers": "holes"}, "method": {"name": "Boltzmann equation at a constant relaxation time, on HSE06's bands with spin–orbit coupling, as our own script fitted them to its levels and r²SCAN's", "program": "The DFT code and BoltzTraP2 26.3.1", "known_error": "In our only tests with gaps over 1 eV in r²SCAN, on three oxides and TiCoSb, whose gaps reach 2.2 eV, it fell short of all 14 measured coefficients, typically by a third. Our checks add no k-points between the lines that a note describes, so a value can occasionally be off by several times what they show, above all where many bands cross near an edge, as in a supercell."}, "notes": ["Each mass is that of one parabolic band with as many holes and the same conductivity or Seebeck coefficient.", "The values without an axis are for grains of all orientations side by side. In so low a symmetry the axes are the conductivity's principal ones, which are found anew at each doping and temperature.", "While one sign of carrier conducts, the coefficient depends on how the relaxation time changes with energy, and not on its length. The second set of values has scattering in proportion to the density of states, which in doped crystals missed measurements by more, nearly always falling short, and sometimes had the wrong sign.", "The highest power factor is sought among the dopings of 10¹⁷ to 10²¹ per cm³ that give the coefficient the carriers' own sign, and leave the Fermi level within 0.5 eV of the gap.", "Doping only moves the Fermi level in the static crystal's bands, which is crude at 10²¹ per cm³. Phonon drag and polarons are left out, and whether the crystal can be so doped or so heated isn't calculated.", "The remaining notes are on the crystal's structure and ground state.", "The gap in r²SCAN+rVV10 is typically 20 to 30% too narrow, by our tests."], "values": {"net_doping_per_cm3": [1e+18, 1e+19, 1e+20, 1e+21], "seebeck_coefficient_microvolt_per_K": {"300 K": [646, 449, 257, 102], "600 K": [740, 542, 345, 157], "900 K": [782, 584, 386, 190]}, "seebeck_coefficient_with_scattering_by_density_of_states_microvolt_per_K": {"300 K": [577, 379, 188, 38], "600 K": [673, 475, 278, 95], "900 K": [727, 529, 331, 139]}, "seebeck_coefficient_by_axis_microvolt_per_K": {"best conducting": {"300 K": [656, 459, 267, 112], "600 K": [746, 547, 350, 159], "900 K": [782, 583, 385, 187]}, "second": {"300 K": [646, 448, 257, 106], "600 K": [752, 554, 357, 174], "900 K": [801, 602, 405, 212]}, "third": {"300 K": [619, 421, 227, 55], "600 K": [699, 501, 304, 114], "900 K": [749, 551, 353, 160]}}, "conductivity_over_relaxation_time_1e18_per_ohm_m_s": {"300 K": [0.0081, 0.081, 0.78, 6.2], "600 K": [0.0054, 0.054, 0.53, 4.5], "900 K": [0.0037, 0.037, 0.37, 3.3]}, "conductivity_over_relaxation_time_by_axis_1e18_per_ohm_m_s": {"best conducting": {"300 K": [0.014, 0.14, 1.4, 12], "600 K": [0.01, 0.1, 0.99, 8.6], "900 K": [0.007, 0.07, 0.69, 6.1]}, "second": {"300 K": [0.0053, 0.053, 0.51, 4.1], "600 K": [0.0037, 0.037, 0.37, 3.2], "900 K": [0.0028, 0.028, 0.27, 2.5]}, "third": {"300 K": [0.005, 0.05, 0.47, 2.7], "600 K": [0.0025, 0.025, 0.24, 1.7], "900 K": [0.0014, 0.014, 0.14, 1.1]}}, "fermi_level_below_the_valence_band_top_eV": {"300 K": [-0.13, -0.07, -0.01, 0.09], "600 K": [-0.33, -0.21, -0.09, 0.05], "900 K": [-0.56, -0.38, -0.2, -0.01]}, "conductivity_mass_in_electron_masses": {"300 K": [3.5, 3.5, 3.6, 4.6], "600 K": [5.2, 5.2, 5.3, 6.3], "900 K": [7.5, 7.5, 7.6, 8.7]}, "seebeck_mass_in_electron_masses": {"300 K": [3.3, 3.3, 3.3, 3.7], "600 K": [3.4, 3.4, 3.4, 3.3], "900 K": [3.1, 3.1, 3.1, 2.9]}, "highest_power_factor_over_relaxation_time_1e10_W_per_m_K2_s": {"300 K": 7.0, "600 K": 11, "900 K": 12}, "doping_at_that_power_factor_per_cm3": {"300 K": 5e+20, "600 K": 7e+20, "900 K": 1e+21}, "seebeck_coefficient_at_that_power_factor_microvolt_per_K": {"300 K": 142, "600 K": 181, "900 K": 193}, "gap_of_these_bands_eV": 5.42}, "structure": {"cell": {"a": 5.576, "b": 5.899, "c": 8.421, "beta": 89.32}, "sites": [["Zn", "2a", 0, 0, 0], ["N", "4e", 0.2541, 0.148, 0.6979], ["H", "4e", 0.2056, 0.6665, 0.892], ["H", "4e", 0.4118, 0.7197, 0.4837], ["O", "4e", 0.0486, 0.1111, 0.7577], ["O", "4e", 0.2406, 0.7552, 0.4908], ["O", "4e", 0.266, 0.2364, 0.07], ["O", "4e", 0.4365, 0.0764, 0.7584]], "relaxed_in": "r²SCAN+rVV10", "starting_structure": "a measured one from the Crystallography Open Database"}, "ground_state": {"method": "r²SCAN+rVV10", "program": "dft", "energy_above_hull_meV_per_atom": 0, "magnetic_order": "none"}, "notes_on_the_results": {"notes": ["The bands are r²SCAN's, corrected by a fit to HSE06's own levels at 38 k-points. Near the edges the fit misses a point that is left out of it by about 3 meV, on average.", "The bands have a gap of 5.42 eV, against a gap of 3.88 eV in r²SCAN with spin–orbit coupling.", "Within 0.3 eV of their top, the valence bands have maxima at Γ (one valley).", "The sums count the calculated bands' states within 1.2 eV of the band edges, with BoltzTraP2's limit on the Fermi function's argument (fd._FD_XMAX) set to 60. For the second set, our script finds the mean squared velocity at each energy in bins of 0.005 meV, on up to eight randomly shifted k-meshes.", "BoltzTraP2 interpolated the bands from 466 k-points that symmetry leaves distinct, and misses further points near the edges by about 1 meV. The crystal's lattice planes lie up to 8.4 Å apart, so each k-point near a band edge was put on a line of 12 across the zone, at right angles to those planes. As a check, the sums were repeated with lines of half as many, and with a Fourier series that is smoother from one line to the next, each time with other random shifts. That changes the given tables of Seebeck coefficients and conductivities by 1% or less, with a coefficient's size taken as at least 86 μV/K and at most 500.", "The remaining notes are on the crystal's structure and ground state.", "Its volume ends 6% smaller than in the measured structure from which it began. The calculation leaves out thermal and zero-point expansion."]}, "run_times": {"this_property": ["r²SCAN single point (30 atoms, 36 k-points): 12 s on 4 vCPUs (Intel Xeon 6975P-C).", "r²SCAN single point (30 atoms, 150 k-points): 6 s on 16 vCPUs (AMD EPYC).", "r²SCAN single point with band energies (30 atoms, 36 k-points, bands at 97 k-points): 7 s on 16 vCPUs (AMD EPYC).", "r²SCAN single point with band energies (30 atoms, 36 k-points, bands at 19 k-points): 10 s on 4 vCPUs (AMD EPYC 9R45).", "r²SCAN+SOC single point with band energies, 4 runs (30 atoms, 36 k-points): from 12 s (bands at 8 k-points) to 48 s (bands at 101 k-points) on 16 vCPUs (AMD EPYC), summing to 1.9 min.", "Gaussian-process model of a hybrid's correction to the bands, 3 runs: 1 to 2 s each on 4 vCPUs (AMD EPYC), summing to 4 s.", "HSE06+SOC single point with band energies, 3 runs (30 atoms, 18 k-points, light settings): from 1.7 min to 1.9 min (both of those: bands at 9 k-points) on 16 vCPUs (AMD EPYC), summing to 5.6 min.", "r²SCAN+SOC single point with band energies, 4 runs (30 atoms, 36 k-points): from 34 s (bands at 80 k-points) to 1.7 min (bands at 81 k-points) on 16 vCPUs (Intel Xeon), summing to 3.5 min.", "BoltzTraP2, band interpolation and Boltzmann transport, 3 runs (30 atoms, 13 bands): from 34 s (238 irreducible k-points) to 46 s (466 irreducible k-points) on 4 vCPUs (AMD EPYC), summing to 1.9 min.", "BoltzTraP2, band interpolation and search for valleys (30 atoms, 13 bands, 150 irreducible k-points): 6 s on 4 vCPUs (AMD EPYC).", "Together these used 3.2 vCPU-hours."]}}